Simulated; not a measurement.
{"step": "Al(N(CH3)2)3* → Al(N(CH3)2)2* + N(CH3)2*", "face": "Al₃Ti(110)", "about": "Part of a network of reactions for the thermal atomic layer deposition of Al3Ti on itself. The slab was cut from the crystal at rev-vdW-DF2's lattice (a = 3.833, c = 8.610 Å), and is 8.1 Å thick, with its lowest 57% of atoms held and Al outermost. In rev-vdW-DF2 it had the lowest surface energy of 23 endings of 9 low-index faces that aren't polar, each in its smallest cell, at chemical potentials midway between those of the film's equilibria with its two neighbouring solids. In rev-vdW-DF2's tests of this slab with Cl, CO and an adatom, a finer k-mesh than the energies' moved an energy of adsorption by up to 0.03 eV (1.9%), a wider cell (where the site was the same) by 0.007 eV (0.5%), and more held layers by 0.07 eV (4.5%), where the percentages are of those energies' mean size.", "method": "Plane-wave PAW DFT in our DFT code. rev-vdW-DF2 made the structures and vibrations, from starts that learned potentials proposed, and r²SCAN+rVV10, optB88-vdW and RPBE are single points on those structures. optB88-vdW is close kin to rev-vdW-DF2, so their agreement shows little, and RPBE has no dispersion, so it binds large fragments too weakly. A star marks what is adsorbed. Each fragment is alone in its cell on a clean face, where a film that grows is crowded and rough. Energies are electronic, with no zero-point energy unless they say so. The slab is Al88Ti24, with its lowest 64 atoms held, in a cell of 1.87 nm² by 27.5 Å, with a dipole correction. Its k-mesh is 2×2 shifted for structures and 2×2 shifted for energies, which are extrapolated from a Gaussian smearing of 0.2 eV. Each energy had a search for lower electronic states. rev-vdW-DF2's also tested for a magnet, and the other methods have spin only where it found one. Wavenumbers are with the slab held still, so by the reduced mass the stretch of a bond to one of its atoms is too low, by up to about half where that atom is much the lighter. Reactants and products are each at their lowest found, and apart, from runs that aren't among those timed here. For a metal complex that any cycle doses, a whole silane, H2, O2, O3 and N2O, that is only among the forms in which it lands from the gas. Free molecules and solids were relaxed in rev-vdW-DF2 too, in cells and meshes of their own, and each method has one cutoff for them and the slab. Atoms count as bonded within 1.22 times the sum of their covalent radii plus 0.1 Å, and hollows of different stacking aren't told apart.", "search": "The learned potential PET-MAD began 18 scans and 40 guesses with the bonds half made, and refined the lowest, which it also tried at 24 other places. Another learned potential climbed from 32 copies of the lowest tops. DFT tried 2 of the lowest paths, and a lower one may exist. Moves between sites and conformers are taken to be faster than the step. One calculator jumped between all these structures, which is the likely cause of any warning on its trajectory's energy.", "known_errors": ["Against 15 barriers of small molecules on Ru, Rh, Ir and NiAl, derived from measurements (three are those of functionals that match molecular beams, one of them RPBE), the mean absolute error was 0.41 eV (46% of the mean size) in rev-vdW-DF2, 0.50 (55%) in r²SCAN+rVV10, 0.35 (39%) in optB88-vdW and 0.16 (18%) in RPBE. On average rev-vdW-DF2 put the 7 from the gas 0.56 eV (77%) too low, the 5 splittings on the surface 0.29 eV (31%) too low and the 3 recombinations 0.28 eV (22%) too high. In rev-vdW-DF2, 29 differences between them of over 0.2 eV (0.87 on average) were 58% off, and 86% had the right sign. So rev-vdW-DF2 missed our pass mark (0.2 eV and 25%, with differences under 50% off and 85% right in sign). RPBE met it. Trends between faces are barely tested. No measured case had a halogen, a precursor or a large ligand, or was on Mo or a silicide.", "In all 26 whole reactions that were checked against tabulated enthalpies (of metal halides, carbonyls and RuO₄), all four methods put the way from the gaseous precursor to the film too far uphill, by a mean 1.6 to 1.9 eV a molecule (47% to 57% of the mean size). Their spread doesn't show this error, and how it's shared among the steps is unknown.", "A random 162 steps were searched again on PET-MAD alone, about three times as hard and from another seed. In rev-vdW-DF2 its top was over 0.1 eV lower (about 14% of a typical barrier) in 24, and that much higher in 11. Only 10 of the lower ones were converged saddles that lead to the products, and those were at most 0.5 eV lower.", "As a test of the program alone, VASP made r²SCAN+rVV10 single points on the same structures for 1099 steps of smaller fragments without spin. Its barriers differed from our DFT code's by a mean 0.004 eV (0.6% of their mean size), and by at most 0.03."], "outcome": "The top is a saddle that was converged on DFT's forces, with a negative curvature along its mode. DFT relaxations from its two sides gave the structures before and after it. Those could stop at 0.05 eV/Å, so either may be a shelf and no true minimum.", "top_above_the_reactants_eV": {"rev-vdW-DF2": 0.67, "r²SCAN+rVV10": 0.78, "optB88-vdW": 0.69, "RPBE": 0.65, "range": "0.13 eV, 19% of their mean size (0.11 eV without RPBE)"}, "top_above_the_free_molecule_eV": {"rev-vdW-DF2": -2.0, "r²SCAN+rVV10": -2.07, "optB88-vdW": -2.02, "RPBE": -0.28, "range": "1.79 eV, 112% of their mean size (0.07 eV without RPBE)", "signs": "agree"}, "reaction_energy_eV": {"rev-vdW-DF2": -0.44, "r²SCAN+rVV10": -0.44, "optB88-vdW": -0.38, "RPBE": -0.58, "range": "0.20 eV, 43% of their mean size (0.06 eV without RPBE)", "signs": "agree"}, "rates": {"about": "By transition-state theory, at kT/h over the highest in free energy of the top and the two sides, with no tunnelling, diffusion or count of equivalent paths. Where two fragments meet, a constant is per site, and is to be multiplied by both coverages. The adsorbate's atoms vibrate harmonically on a rigid slab, with imaginary modes and those under 50 cm⁻¹ raised to that, which understates the entropy of what is loosely bound.", "°C": [200, 300, 400], "forward": {"rev-vdW-DF2_zero_point_change_to_the_top_eV": -0.03, "rev-vdW-DF2_prefactor_over_the_top_at_300_°C_per_s": "6.5e+12", "log10_rate_constant_per_s": {"rev-vdW-DF2": [6.0, 7.2, 8.1], "r²SCAN+rVV10": [4.8, 6.3, 7.3], "optB88-vdW": [5.8, 7.1, 8.0], "RPBE": [6.3, 7.4, 8.3], "range": [1.5, 1.1, 1.0], "range_without_RPBE": [1.2, 0.9, 0.8]}}, "backward": {"rev-vdW-DF2_zero_point_change_to_the_top_eV": -0.02, "rev-vdW-DF2_prefactor_over_the_top_at_300_°C_per_s": "3.9e+12", "log10_rate_constant_per_s": {"rev-vdW-DF2": [1.0, 3.0, 4.5], "r²SCAN+rVV10": [-0.1, 2.1, 3.7], "optB88-vdW": [1.4, 3.4, 4.8], "RPBE": [-0.2, 2.0, 3.6], "range": [1.6, 1.4, 1.2], "range_without_RPBE": [1.5, 1.3, 1.1]}}, "from_the_gas": {"about": "Of an ideal gas that is trapped at every collision, and then either leaves or takes this step, on 15 sites a nm².", "collisions_per_site_and_s_at_10_Pa": [6400.0, 5800.0, 5400.0], "log10_chance_per_collision": {"rev-vdW-DF2": [0.0, 0.0, 0.0], "r²SCAN+rVV10": [0.0, 0.0, 0.0], "optB88-vdW": [0.0, 0.0, 0.0], "RPBE": [-4.4, -4.8, -5.0], "range": [4.4, 4.8, 5.0], "range_without_RPBE": [0.0, 0.0, 0.0]}}}, "in_rev-vdW-DF2": {"apart": {"Al(N(CH3)2)3*": "Al to 4 Al and 1 Ti; N to 1 Al (×2)", "Al(N(CH3)2)2*": "Al to 4 Al and 1 Ti; N to 1 Al (×2)", "N(CH3)2*": "N to 2 Al"}, "along_the_path": {"before": {"eV_against_the_top_on_the_structures_mesh": -0.67, "parting_Al1–N6_Å": 2.04, "bonded": "Al to 4 Al and 1 Ti; N to 1 Al (×2)"}, "top": {"eV_against_the_top_on_the_structures_mesh": 0.0, "parting_Al1–N6_Å": 3.37, "bonded": "Al to 4 Al and 1 Ti; N to 1 Al (×3)"}, "after": {"eV_against_the_top_on_the_structures_mesh": 0.0, "parting_Al1–N6_Å": 3.55, "bonded": "Al to 4 Al and 1 Ti; N to 1 Al (×3)"}}, "at_the_top": {"bonds_to_the_slab_Å": {"Al1–Ti(s)": [2.6], "Al1–Al(s)": [2.77, 2.78, 2.82, 2.96], "N6–Al(s)": [1.89], "N15–Al(s)": [2.08], "N24–Al(s)": [2.49]}, "own_bonds_Å": {"C2–N6": 1.45, "N6–C7": 1.45, "Al1–N15": 1.97, "C11–N15": 1.48, "N15–C16": 1.48, "Al1–N24": 1.9, "C20–N24": 1.47, "N24–C25": 1.47}, "bader_charge_e": "not given, as its basins were doubtful", "work_function_eV": {"clean": 4.31, "with_it": 3.73}, "d_band_centre_of_the_bonded_atoms_when_clean_eV": 1.23, "largest_move_of_a_slab_atom_Å": 0.27, "wavenumbers_cm-1": "30 69 81 91 101 114 121 130 140 166 194 198 206 228 230 234 248 259 269 273 288 295 328 348 365 406 422 491 501 565 883 913 926 1021 1024 1037 1064 1075 1075 1096 1102 1104 1126 1129 1137 1204 1212 1212 1376 1379 1383 1398 1400 1406 1409 1411 1413 1421 1432 1434 1436 1439 1447 1450 1455 1464 2779 2832 2860 2862 2878 2882 2888 2892 2908 2927 2943 2945 2952 2957 2960 2984 3000 3044", "structure_Å": "Al1 0.00 0.00 1.30; C2 1.73 3.70 2.56; H3 1.81 3.58 3.66; H4 1.90 4.78 2.34; H5 2.56 3.14 2.10; N6 0.44 3.25 2.07; C7 -0.62 3.90 2.82; H8 -0.53 5.01 2.78; H9 -0.59 3.61 3.89; H10 -1.61 3.64 2.43; C11 -1.81 -1.52 2.99; H12 -1.29 -2.38 2.51; H13 -2.85 -1.82 3.18; H14 -1.32 -1.33 3.96; N15 -1.76 -0.33 2.12; C16 -2.43 0.79 2.80; H17 -2.43 1.68 2.15; H18 -1.91 1.05 3.74; H19 -3.47 0.54 3.04; C20 2.29 -1.29 2.59; H21 3.33 -1.09 2.89; H22 1.81 -1.89 3.39; H23 2.31 -1.91 1.68; N24 1.57 -0.03 2.36; C25 1.57 0.72 3.63; H26 0.92 1.59 3.55; H27 1.21 0.07 4.45; H28 2.59 1.05 3.89; Ti(s) 0.00 0.13 -1.30; Al(s) 2.38 0.87 0.19; Al(s) -2.46 -0.68 0.19; Al(s) 0.25 2.76 0.25; Al(s) -0.26 -2.43 -0.11"}}, "notes": ["Whatever has over nine atoms other than H is in a wider cell than the rest. Each energy is taken against its own cell's clean slab."], "doubts": ["Some of these results are doubtful; see the notes after them."], "notes_on_the_results": {"doubts": ["On a rigid slab the saddle has no imaginary mode, so its lowest one is left out of the rates."]}, "run_times": ["a search for a fragment's poses with the learned potential PET-MAD (140 atoms): 970 s on 16 vCPUs (AMD EPYC).", "a search for a step's saddles with the learned potential PET-MAD (140 atoms): 1,211 s on 16 vCPUs (AMD EPYC).", "rev-vdW-DF2 search for a saddle and its ends in our DFT code, with the learned potential PET-MAD choosing the steps (140 atoms): 844 s on 16 vCPUs (AMD EPYC).", "rev-vdW-DF2 relaxation of a slab in our DFT code (112 atoms): 39 s on 16 vCPUs (AMD EPYC).", "rev-vdW-DF2 single point on a slab in our DFT code, with a search for lower electronic states, 3 runs (112 to 140 atoms): 21 to 309 s each on 16 vCPUs (AMD EPYC, Intel Xeon).", "r²SCAN+rVV10 single point on a slab in our DFT code, with a search for lower electronic states, 2 runs (112 to 140 atoms): 121 to 123 s each on 16 vCPUs (AMD EPYC).", "optB88-vdW single point on a slab in our DFT code, with a search for lower electronic states, 2 runs (112 to 140 atoms): 41 to 74 s each on 16 vCPUs (AMD EPYC, Intel Xeon).", "RPBE single point on a slab in our DFT code, with a search for lower electronic states, 2 runs (112 to 140 atoms): 27 to 55 s each on 16 vCPUs (AMD EPYC, Intel Xeon).", "searches for saddles and their ends with a learned potential, and not DFT (140 atoms): 21 s on one shared H100.", "rev-vdW-DF2 force constants of an adsorbate by finite differences in our DFT code, 5 runs (140 atoms): 935 to 5,219 s each on 16 vCPUs (Intel Xeon)."]}